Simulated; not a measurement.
{"property": "capture of carriers at a defect's level", "host": "monoclinic ZrO₂", "formula": "ZrO2", "space_group": "P2_1/c", "defect": "Ir on a site of Zr", "symbol": "Ir_Zr", "level": "(-1/-2)", "series": ["Capture at the levels of Ir_Zr in monoclinic ZrO₂", "Capture at the (-1/-2) level of Ir_Zr in monoclinic ZrO₂, alone and with a neighbouring defect", "Capture at the (-1/-2) level of defects on a site of Zr in monoclinic ZrO₂", "Capture at the (-1/-2) level of Ir on a cation's site, in several hosts"], "method": "Every value is calculated by DFT, and not measured, in our plane-wave PAW DFT code. Each is under its method's name: the screened hybrid HSE06; DD-r²SCAN, which is r²SCAN with a share of 1/ε∞ = 0.206 of unscreened exact exchange; the middle-range hybrid HISS; or plain r²SCAN, whose gap is too narrow. The cell has 144 sites, on r²SCAN's lattice, with one mean-value k-point and smooth cutoffs centred on 510 eV (HSE06 and HISS) and 570 eV (DD-r²SCAN and r²SCAN). Each charge's start came from a search of many sites, shapes and spins in r²SCAN and HSE06. HSE06 relaxed those starts. To find two states that a downhill path joins, one charge's structure is then given the other charge and relaxed. Each method relaxed both states at those spins, and followed each along the line through the minima, with closed shells kept unpolarised. Lower electronic states were searched for at both minima's structures, and not at the other points. The points take a looser SCF tolerance than the default, which moved a test's energy by under 0.2 meV. Where the carrier leaves its orbital on the defect, the difference of the two curves is extended as a straight line. Levels have Kumagai and Oba's correction (Phys. Rev. B 89, 195205), and count from that method's own band edges. The ions beyond the cell are added, as a second vibration that a point charge displaces, to the relaxation energies, Huang–Rhys factors, light, barriers and cross-sections. Cross-sections follow Alkauskas, Yan and Van de Walle (Phys. Rev. B 90, 075202), on each method's anharmonic curves. All take HSE06's electron–phonon coupling with the bands within 26 meV of the edge, uncorrected for the cell's charge, and a point charge's Sommerfeld factor at HSE06's harmonic mean mass. That analysis is by our own code. There is no spin–orbit coupling, dispersion term, vibrational entropy or narrowing of the gap by vibrations.", "lab_check": {"result": "This kind missed most of the marks that were set before it was compared with measurements. Only its levels passed. The figures are HSE06's, mostly for Si, Ge and GaN, and no gate oxide or silicon nitride was checked.", "levels": "Passed in HSE06 and DD-r²SCAN, and missed in the other two. 55 of 57 were found, and missed by 0.13 eV on average (10% of the gap), and by up to 0.67. DD-r²SCAN's missed by 0.13, HISS's by 0.18 and r²SCAN's by 0.28. Differences within a host missed by 0.14 eV, which is 90% of their mean size, though those over 0.2 eV had the right sign in 93% of pairs. The only three in oxides (Ga₂O₃ and ZnO) were all about 0.4 eV too shallow (34 to 71% of their depth). HSE06's gaps of GaN and AlN are 8% too narrow, and the other hybrids' 5 to 16% too wide. Oxides' gaps may be further off.", "relaxation_energies": "Missed. 20 were too large by 0.17 eV on average (53% of the measured mean), as an offset and not a factor, and the other hybrids' were larger still. In GaN about 0.07 eV of that comes from how the measured ones are defined. Changes within a host were good to 28%, and those over 0.1 eV had the right sign in 96% of pairs. Ten phonon energies were 37% too low, largely as they leave out the ions beyond the cell.", "light": "Missed. All 16 energies were too low, by 0.45 eV on average (17%; DD-r²SCAN's missed by 12% and HISS's by 11%) and by up to 1.3 in ZnO, though changes over 0.2 eV within a host all had the right sign. Ten widths in GaN were within 11% on average, but their order was unreliable.", "cross_sections": "Missed badly. 30 of 44 got a value. The 16 that release under three times their relaxation energy were off by a median factor of 10, and by up to 10⁵. The other 14 were off by a median factor of about 6,000, and by up to 10¹⁰ or more, nearly all too low, as were all 7 at attractive centres.", "barriers": "Missed. The cross-sections' own had a value for only 11, which missed by 0.02 eV on average, or as much as their size. Of the 16 classical barriers on the curves, 8 were under 0.1 eV, and the rest were 0.12 to 2.3 eV. So a high barrier or a small cross-section here doesn't show that the real capture is slow."}, "known_error": "A random sample, of 69 levels of 25 defects, was repeated in HSE06 in a cell about twice as large, at one k-point. In gaps over 2 eV the levels moved by 0.3% of the gap on average, the relaxation energies by 1.5% of their mean and the barriers by 5% of theirs. In narrower gaps those were 1.3%, 7% and 27%, the last mostly in a few cases. Cross-sections typically moved under twofold, but at worst by over 10⁵ (in Ge). By the later, fuller set of those repeats, about one in nine distances between the minima, and one in seven Huang–Rhys factors, moved by 10% or more. Searching 26 crossings in all coordinates changed their barriers by about 20% of their mean, and lowered 5 by over 0.1 eV. In a small cell, VASP's HSE06 repeated 172 sums of the two relaxation energies to 0.3% of their mean in the wider gaps, and to 0.5% in the narrower. In one more it ended in another electronic state, and was 55% higher. A barrier that rests on an extended curve is rough. Searching 47 defects again, with three times the random moves, found a state that was over 0.1 eV lower at 5 of their 154 stable charges (3%), all in oxides.", "definitions": "Q is the mass-weighted distance along the straight line from the higher charge's minimum (x = 0) to the lower's (x = 1). A charge's relaxation energy is its energy at the other's structure above its own minimum. Its phonon energy is from the cell's curvature along Q about that minimum, and its Huang–Rhys factor counts the phonons in its relaxation. A barrier on the curves is the least classical energy at which the two states meet, with the carrier at its band's edge. Tunnelling or a crossing off the line can make a real activation energy far lower, and a repulsive centre's field adds to it. Marcus's is (released − λ)²/4λ, for the mean relaxation energy λ, where the two are within twofold. A capture is inverted if it releases more than the final charge's relaxation energy. Light's energies are vertical ones, between the level and that band's edge. They're given where they lie in the gap and both charges keep the carrier on the defect, and don't show that it glows. A width is at half height, for a Gaussian. It takes one vibration along the line for all those in the cell, and so is narrower than they would give wherever soft and stiff ones both take part. A cross-section is for direct capture by many phonons alone, into one final structure, and is the coefficient over √(3kT/m), with the density-of-states mass. It leaves out capture through excited or hydrogen-like states, other vibrations, Auger capture and light, so a real one can be far larger. The carrier is taken to be in its band, though many oxides trap holes by themselves. A host's atom between the sites, with an empty site beside it, has sometimes just swung aside by about 1 Å, with its bonds whole. A small v is a vacancy.", "notes_with_values_in_HSE06_unless_they_name_another_method": ["In this host HSE06 traps a hole with no defect, about 0.18 eV from its band's edge. So a defect binds one only by as much as its level is deeper than that.", "Some of these results are doubtful; see the notes after them."], "band_gap_eV": {"HSE06": 5.29, "DD-r²SCAN": 6.01, "HISS": 6.14, "r²SCAN": 4.15}, "level_above_valence_band_eV": {"HSE06": 4.5, "DD-r²SCAN": 4.81, "HISS": 5.19, "r²SCAN": 3.69}, "distance_between_the_minima_u½Å": {"HSE06": 15.72, "DD-r²SCAN": 15.24, "HISS": 14.77, "r²SCAN": 15.96}, "longest_move_of_an_atom_Å": {"HSE06": 1.06, "DD-r²SCAN": 1.03, "HISS": 1.0, "r²SCAN": 1.08}, "part_of_each_relaxation_energy_from_ions_beyond_the_cell_eV": 0.27, "states": [{"charge": -1, "net_spin_μB": 0, "structure_in_HSE06": "One Ir lies 0.32 Å from a 7-fold site of Zr, with 6 O at 2.00 to 2.21 Å.", "relaxation_energy_eV": {"HSE06": 3.04, "DD-r²SCAN": 3.2, "HISS": 3.16, "r²SCAN": 2.97}, "phonon_energy_meV": {"HSE06": 26, "DD-r²SCAN": 26, "HISS": 27, "r²SCAN": 25}, "Huang_Rhys_factor": {"HSE06": 110.0, "DD-r²SCAN": 110.0, "HISS": 110.0, "r²SCAN": 110.0}}, {"charge": -2, "net_spin_μB": 1, "structure_in_HSE06": "One Ir lies 0.84 Å from a 7-fold site of Zr, with 4 O at 1.93 to 2.07 Å and 1 Zr at 2.83 Å.", "relaxation_is_a_rough_one_from_an_extended_curve_in": "HSE06, DD-r²SCAN, HISS and r²SCAN", "relaxation_energy_eV": {"HSE06": 1.76, "DD-r²SCAN": 1.89, "HISS": 1.97, "r²SCAN": 1.73}, "phonon_energy_meV": {"HSE06": 17, "DD-r²SCAN": 17, "HISS": 17, "r²SCAN": 17}, "Huang_Rhys_factor": {"HSE06": 92.0, "DD-r²SCAN": 100.0, "HISS": 100.0, "r²SCAN": 88.0}}], "electron_capture": {"reaction": "Ir_Zr(-1) + e⁻ → Ir_Zr(-2)", "centre": "repulsive", "energy_released_eV": {"HSE06": 0.79, "DD-r²SCAN": 1.2, "HISS": 0.94, "r²SCAN": 0.47}, "barrier_rests_on_an_extended_curve_in": "HSE06, DD-r²SCAN, HISS and r²SCAN", "barrier_on_the_curves_eV": {"DD-r²SCAN": "0.1 to 0.3, by where the extension begins"}, "Marcus's_barrier_eV": {"HSE06": 0.27, "DD-r²SCAN": 0.18, "HISS": 0.26, "r²SCAN": 0.38}, "absorbed_light_that_frees_the_carrier_eV": {"HSE06": 3.83, "DD-r²SCAN": 4.39, "HISS": 4.1, "r²SCAN": 3.44}, "no_cross_section": "No usable electron–phonon coupling was obtained."}, "hole_capture": {"reaction": "Ir_Zr(-2) + h⁺ → Ir_Zr(-1)", "centre": "attractive", "energy_released_eV": {"HSE06": 4.5, "DD-r²SCAN": 4.81, "HISS": 5.19, "r²SCAN": 3.69}, "barrier_rests_on_an_extended_curve_in": "HSE06, DD-r²SCAN, HISS and r²SCAN", "barrier_on_the_curves_eV": {"r²SCAN": "0.1 to 0.2, by where the extension begins"}, "Marcus's_barrier_eV": {"HSE06": 0.46, "DD-r²SCAN": 0.51, "HISS": 0.68, "r²SCAN": 0.19}, "emitted_light_eV": {"HSE06": 1.46, "DD-r²SCAN": 1.62, "HISS": 2.04, "r²SCAN": 0.71}, "its_width_at_0_K_eV": {"HSE06": 0.38, "HISS": 0.39}, "no_cross_section": "No usable electron–phonon coupling was obtained."}, "agreement_between_methods": {"the_level_lies": {"in the gap's upper half": "HSE06, DD-r²SCAN, HISS and r²SCAN"}, "the_lower_barrier_on_the_curves_is": {"the electron's": "HSE06 and HISS"}, "the_electron's_capture_is": {"not inverted": "HSE06, DD-r²SCAN, HISS and r²SCAN"}, "the_hole's_capture_is": {"inverted": "HSE06, DD-r²SCAN, HISS and r²SCAN"}, "range_of_λ_among_the_hybrids_as_percent_of_its_mean": 6}, "atoms_in_HSE06": {"orbital_that_takes_the_carrier": "By Löwdin's projections at x = 0.44 and one k-point, which can make like atoms differ, it has 64% on Ir1 (mostly d), 7% on O6 (mostly p), 7% on O4 (mostly p) and 6% on O2 (mostly p), and 1% on the half of the atoms that is furthest from the defect.", "bonds_and_near_distances_that_change_most_Å_from_-1_to_-2": ["O3–Ir1 2.083 → 3.113", "O2–Ir1 2.001 → 3.025", "O5–Ir1 2.149 → 3.134", "O7–Ir1 2.914 → 2.066", "Zr1–Ir1 3.660 → 2.835", "O6–Ir1 2.214 → 1.986"], "columns": "atom | place at x = 0, in Å from the defect's middle | move to x = 1, in Å | moments at x = 0 and 1, in μB | Bader charges likewise", "nearest_atoms": ["Ir1 | 0.00 0.00 0.00 | -0.18 -0.10 1.04 | 0.00 0.82 | 1.50 1.06", "O1 | -1.72 1.02 -0.01 | 0.03 -0.13 0.10 | 0.00 0.00 | -1.22 -1.25", "O2 | -0.73 -0.84 -1.66 | 0.06 0.02 -0.19 | 0.00 0.01 | -1.22 -1.27", "O3 | 1.13 1.45 -0.97 | 0.23 0.14 -0.09 | 0.00 0.00 | -1.29 -1.33", "O4 | -1.04 -1.55 0.97 | -0.08 -0.23 -0.07 | 0.00 0.09 | -1.25 -1.22", "O5 | 1.65 -1.21 -0.66 | 0.24 -0.19 -0.26 | 0.00 0.00 | -1.31 -1.35", "O6 | 0.77 1.24 1.66 | 0.02 0.27 0.03 | 0.00 0.05 | -1.31 -1.30", "O7 | 1.40 -1.38 2.15 | -0.08 0.16 -0.23 | 0.00 0.00 | -1.33 -1.30", "Zr1 | -0.32 -2.23 2.88 | -0.06 -0.05 -0.03 | 0.00 0.00 | 2.72 2.68", "Zr2 | 0.49 2.94 -2.36 | 0.04 0.00 -0.01 | 0.00 0.00 | 2.72 2.71", "Zr3 | -2.73 -2.68 0.69 | -0.13 -0.10 -0.03 | 0.00 0.01 | 2.72 2.71"]}, "curves_in_HSE06": {"columns": "x | Q in u½Å | the cell's energy in eV above its own minimum, of Ir_Zr(-1) | of Ir_Zr(-2). Brackets mark a point that the curve leaves out, as one charge's electrons are changing their state there or before it, and a dash one that wasn't obtained.", "points": ["-0.31 | -4.93 | 2.598 | (3.581)", "-0.23 | -3.69 | 1.409 | (2.392)", "-0.16 | -2.50 | 0.617 | (1.599)", "-0.09 | -1.43 | 0.191 | (1.173)", "0.00 | 0.00 | 0.000 | (0.979)", "0.11 | 1.75 | 0.227 | (1.160)", "0.22 | 3.49 | 0.757 | 1.393", "0.33 | 5.24 | 1.352 | 1.490", "0.44 | 6.99 | 1.812 | 1.380", "0.56 | 8.74 | 2.084 | 1.072", "0.67 | 10.48 | 2.243 | 0.680", "0.78 | 12.23 | 2.398 | 0.322", "0.89 | 13.98 | 2.563 | 0.083", "1.00 | 15.72 | 2.773 | 0.000", "1.15 | 18.01 | 3.296 | 0.198", "1.25 | 19.60 | (3.852) | 0.614", "1.37 | 21.50 | – | 1.360", "1.51 | 23.77 | – | 2.636"]}, "host_crystal": {"primitive_cell_Å": ["5.1534 0.0000 -0.0098", "0.0000 5.2249 0.0000", "-0.8617 0.0000 5.2606"], "supercell_matrix": [[-1, -2, -1], [1, -2, 1], [-2, 1, 1]], "nearest_image_Å": 12.5, "means_over_directions_in_r²SCAN": {"optical_permittivity": 4.86, "static_permittivity": 20.1, "mean_longitudinal_optical_phonon_meV": 87}, "masses_of_one_band_and_valley_in_HSE06": {"electron": {"density_of_states": 3.1, "harmonic_mean": 1.4}, "hole": {"density_of_states": 3.3, "harmonic_mean": 2.6}}}, "notes_on_the_results": {"notes_with_values_in_HSE06_unless_they_name_another_method": ["At the other charge's structure Ir_Zr(-1) has a lower electronic state than the one whose values are given: by 0.74 eV in HSE06 (net spin 2 μB), 1.01 eV in DD-r²SCAN (net spin 2 μB), 0.79 eV in HISS (net spin 2 μB) and 0.84 eV in r²SCAN (net spin 2 μB).", "Ir_Zr(-2) is never the lowest charge (a negative U), by at least 0.29 eV: -1 and -3 are equal at 4.21 eV from the valence band's edge.", "In HSE06, DD-r²SCAN and r²SCAN a curve has a hump between the minima, so the straight line is a poor path, and its barriers, phonon energies and cross-sections may be far off.", "In DD-r²SCAN, HISS and r²SCAN the carrier changes its orbital on the defect between the minima. The curves keep to one orbital, so barriers beyond that change are less sure.", "In HISS an atom moves by over 0.6 Å, so one straight vibration describes the change only roughly.", "In r²SCAN the range of the hole's barrier includes an extension from a point at which two orbitals seem to mix, which tends to be too high."]}, "run_times": ["HSE06 relaxation and search for lower electronic states in our DFT code, 3 runs (144 atoms): 25 to 40 s each on one H100.", "HSE06 in our DFT code: both charges' relaxations, the points of both curves, and the searches for lower electronic states (144 atoms): 299 s on one H100.", "HSE06 relaxation of the perfect supercell, and band edges in the primitive cell, in our DFT code (144 atoms): 16 s on one H200.", "DD-r²SCAN in our DFT code: both charges' relaxations, the points of both curves, and the searches for lower electronic states (144 atoms): 428 s on one H100.", "DD-r²SCAN relaxation of the perfect supercell, and band edges in the primitive cell, in our DFT code (144 atoms): 15 s on one H200.", "HISS in our DFT code: both charges' relaxations, the points of both curves, and the searches for lower electronic states (144 atoms): 381 s on one H100.", "HISS relaxation of the perfect supercell, and band edges in the primitive cell, in our DFT code (144 atoms): 33 s on one H200.", "r²SCAN in our DFT code: both charges' relaxations, the points of both curves, and the searches for lower electronic states (144 atoms): 1,493 s on 32 vCPUs (AMD EPYC 9755).", "r²SCAN relaxation of the perfect supercell, and band edges in the primitive cell, in our DFT code (144 atoms): 18 s on 32 vCPUs (Intel Xeon)."]}